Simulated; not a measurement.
{"formula": "NbCoIr", "space_group": "P6_3/mmc", "property": "relaxed structure and formation energy", "method": {"name": "r²SCAN", "program": "dft", "known_error": "On magnetic metals in our tests, it missed measured formation enthalpies by 0.08 eV per atom and volumes by 2% on average. Its competing phases and elements may have used any of our builds. Put on one zero, their energies agreed within 0.13 meV per atom in nine of ten, but about one magnetic run in fifty ended in another state."}, "notes": ["A learned potential took the relaxation's first steps, and DFT finished it. No distortion of lower symmetry was looked for, except any that an order of spins or orbitals brings, so the crystal may be unstable against one.", "The values with spin–orbit coupling rest on a further run, with no atom moved and the spins started along c. All the others leave it out.", "The hull is built from a list of measured and predicted phases of these elements, in the same method. Most of those were relaxed by a learned potential and then loosely by DFT, which in a few left the potential's cell as it was.", "In our tests the cohesive energies of 22 transition metals missed by 0.4 eV per atom on average, and a compound carries its elements' errors in proportion.", "The states at the Fermi level are averaged over about 0.1 eV.", "The formation energy is relative to bcc Nb, ferromagnetic fcc Co (lower in r²SCAN than its usual form) and fcc Ir.", "Our list of phases has no other structure of this formula, so none was compared.", "r²SCAN puts the magnetic metals Cr, Fe and Co too low in energy beside many of their compounds, so one that has been made can seem unstable, most of all where that element is among its competing phases. In our tests, the formation energies of CoSb, Co₂P, Zr₂Co, HfCo₂, FeGe, FeSi and Cr₃Si lay about 0.1 to 0.2 eV per atom above measured ones, but those of Pt's alloys with Cr or Fe (CrPt₃, FePt, FePt₃ and Fe₃Pt) lay about as far below.", "r²SCAN can give a metal moments that are too large, or that the real one lacks, and can choose the wrong order."], "values": {"formation_energy_eV_per_atom": -0.373, "energy_above_hull_meV_per_atom": 21, "cohesive_energy_eV_per_atom": 6.47, "band_gap_eV": 0.0, "states_at_fermi_level_per_eV_per_atom": 0.54, "unenhanced_sommerfeld_coefficient_mJ_per_K2_per_mol_of_atoms": 1.28, "density_g_per_cm3": 13.66, "volume_Å3_per_atom": 13.94, "magnetic_order": "antiferromagnetic", "kind_of_order_is_decided_in_this_method": true, "net_moment_μB_per_formula_unit": 0.0, "formation_energy_with_spin_orbit_eV_per_atom": -0.375, "band_gap_with_spin_orbit_eV": 0.0, "states_at_fermi_level_with_spin_orbit_per_eV_per_atom": 0.52, "dimensions_of_bonding": 3, "is_polar": false, "nearest_neighbours_Å": {"Nb–Co": 2.45, "Ir–Ir": 2.68}, "neighbours": {"Nb": "5 Co (3 at 2.45 and 2 at 2.68 Å) and 6 Ir at 2.79 Å", "Co": "5 Nb (3 at 2.45 and 2 at 2.68 Å) and 6 Ir at 2.79 Å", "Ir": "2 Ir at 2.68 Å, 6 Nb at 2.79 Å and 6 Co at 2.79 Å"}, "shortest_distances_of_other_pairs_Å": {"Nb–Nb": 3.63, "Co–Co": 3.63}, "lowest_mixture_of_other_formulas": [{"formula": "NbIr", "space_group": "Cmcm", "share_of_atoms": 0.667, "formation_energy_eV_per_atom": -0.59}, {"formula": "Co", "share_of_atoms": 0.333}], "energy_above_that_mixture_meV_per_atom": 21}, "structure": {"cell": {"a": 4.245, "c": 5.36}, "sites": [["Nb", "2c", "1/3", "2/3", 0.25], ["Co", "2d", "1/3", "2/3", 0.75], ["Ir", "2a", 0, 0, 0]], "relaxed_in": "r²SCAN", "before_relaxation": {"source": "a calculated one from the Open Quantum Materials Database", "space_group": "P6_3/mmc", "cell": {"a": 4.265, "c": 5.371}, "sites": [["Nb", "2c", "1/3", "2/3", 0.25], ["Co", "2d", "1/3", "2/3", 0.75], ["Ir", "2a", 0, 0, 0]]}}, "run_times": {"relaxation_and_ground_state": ["The learned potential PET-OMat, first guess at the structure, which DFT may not use (6 atoms): 10 s on 4 vCPUs (AMD EPYC).", "r²SCAN single point, 9 runs: from 7 s (6 atoms, 135 k-points, spin-polarised) to 23 s (12 atoms, 324 k-points, spin-polarised, light settings) on 4 vCPUs (AMD EPYC), summing to 1.9 min.", "r²SCAN single point, 2 runs (12 atoms, spin-polarised, light settings): 10 s (400 k-points) and 17 s (432 k-points) on 16 vCPUs (AMD EPYC).", "r²SCAN relaxation, 2 runs (6 atoms, spin-polarised): 8 s (567 k-points, 4 steps) and 11 s (1,296 k-points, 3 steps) on 16 vCPUs (AMD EPYC).", "r²SCAN single point (12 atoms, 400 k-points, spin-polarised, light settings): 34 s on 16 vCPUs (AMD EPYC).", "r²SCAN single point with band energies (6 atoms, 1,296 k-points, bands at 218 k-points, spin-polarised): 21 s on 16 vCPUs (AMD EPYC).", "r²SCAN single point with density of states (6 atoms, 294 k-points, 2,352-point k-mesh for the density of states, spin-polarised): 25 s on 4 vCPUs (AMD EPYC).", "r²SCAN+SOC single point with density of states (6 atoms, 294 k-points, 2,352-point k-mesh for the density of states): 28 s on 16 vCPUs (AMD EPYC).", "Together these used 45 vCPU-minutes."]}}